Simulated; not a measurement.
{"series": "Wet etching by Br₂, as an oxidant, with 3 further water molecules: MH₂ with two M′H₃ groups, one of which leaves", "what_changes": "the elements M and M′", "about": "These values are gathered from the members' own records, and the series may have further members that aren't given here. A pair of members is compared in the methods that have both. The methods disagree on it if two put it in opposite orders, each by more than any stated margin, and it's otherwise too close to tell if one is within that margin. Signs are counted likewise. A percentage is null where the mean size is within the margin. Agreement between methods doesn't show that they're right.", "quantities": [{"quantity": "the free-energy barrier at 25 °C, in kJ/mol, as the largest rise from the separate reactants, their complex or an intermediate", "methods_and_checks": ["Each cluster is a free molecule, whose name gives the bond that breaks after a dash, or as atoms 1 and 2 of its SMILES, and one step's rate isn't a film's etch rate. The functionals' values are def2-TZVPD single points by PySCF 2.15.1, in SMD water unless another continuum is named, on B3LYP-D4's structures, which a learned potential proposed, and with B3LYP-D4's vibrations. Any CCSD(T) is Psi4 1.11's DLPNO, with MP2's correction to the basis limit and ωB97M-V's solvation. The separate reactants are the cluster alone, and the etchant with its waters, each at 1 mol/L but for water, which is pure. Every method's barrier is along the path whose top is the lowest found by ωB97M-V, though it may start from a minimum beside that path, and every method's highest free energy is on that same path, which needn't be the lowest by the other methods. These calculations missed their check against measurements. ωB97M-V's barriers are 13 kJ/mol (17%) off on average for molecules in water, and order 49 of 53 clearly different pairs rightly, but its differences are about as far off as the measured ones are large. Against films' etch rates it's 27 kJ/mol (30%) off for Si, Ge and their compounds, and 44 (54%) too low for metals' oxides. It orders only 24 of 35 clear pairs of films rightly, and wrongly makes nitride faster than silica in dilute HF, and Ge slower than Si in H₂O₂.", "The products' complex is the lowest oxidised form that was found, which may lie further steps beyond the last saddle."], "members": [{"member": "SiH₂(SiH₃)–SiH₃", "note": "Oxidation in one step. Its record lists a doubt.", "ωB97M-V": 88.9, "PBE0-D3(BJ)": 61.6, "r²SCAN-D4": 51.8, "LC-ωPBE-D3(BJ)": 98.6, "ωB97M-V in C-PCM": 87.9}, {"member": "SiH₂(GeH₃)–GeH₃", "note": "Oxidation in one step.", "ωB97M-V": 105.7, "PBE0-D3(BJ)": 72.7, "r²SCAN-D4": 65.2, "LC-ωPBE-D3(BJ)": 116.9, "ωB97M-V in C-PCM": 123.2}, {"member": "GeH₂(SiH₃)–SiH₃", "note": "Oxidation in one step.", "ωB97M-V": 109.6, "PBE0-D3(BJ)": 81.1, "r²SCAN-D4": 69.4, "LC-ωPBE-D3(BJ)": 124.9, "ωB97M-V in C-PCM": 111.9}, {"member": "GeH₂(GeH₃)–GeH₃", "note": "Oxidation in one step.", "ωB97M-V": 103.8, "PBE0-D3(BJ)": 69.9, "r²SCAN-D4": 61.6, "LC-ωPBE-D3(BJ)": 118.2, "ωB97M-V in C-PCM": 130.5}], "agreement": {"margin": 4.0, "all methods": {"on_each_member's_sign": {"agree": 4, "disagree": 0}, "on_each_pair's_order": {"agree": 3, "disagree": 2, "too_close_to_tell": 1}}, "PBE0-D3(BJ) against ωB97M-V": {"on_each_member's_sign": {"agree": 4, "disagree": 0}, "on_each_pair's_order": {"agree": 4, "disagree": 0, "too_close_to_tell": 2}, "mean_difference": -30.7, "mean_absolute_difference_as_percent_of_the_mean_size": 30.1, "mean_absolute_difference_in_changes_between_members_as_percent_of_their_mean_size": 38.0}, "r²SCAN-D4 against ωB97M-V": {"on_each_member's_sign": {"agree": 4, "disagree": 0}, "on_each_pair's_order": {"agree": 4, "disagree": 0, "too_close_to_tell": 2}, "mean_difference": -40.0, "mean_absolute_difference_as_percent_of_the_mean_size": 39.2, "mean_absolute_difference_in_changes_between_members_as_percent_of_their_mean_size": 24.4}, "LC-ωPBE-D3(BJ) against ωB97M-V": {"on_each_member's_sign": {"agree": 4, "disagree": 0}, "on_each_pair's_order": {"agree": 4, "disagree": 0, "too_close_to_tell": 2}, "mean_difference": 12.7, "mean_absolute_difference_as_percent_of_the_mean_size": 12.4, "mean_absolute_difference_in_changes_between_members_as_percent_of_their_mean_size": 31.3}, "ωB97M-V in C-PCM against ωB97M-V": {"on_each_member's_sign": {"agree": 4, "disagree": 0}, "on_each_pair's_order": {"agree": 3, "disagree": 1, "too_close_to_tell": 2}, "mean_difference": 11.4, "mean_absolute_difference_as_percent_of_the_mean_size": 11.6, "mean_absolute_difference_in_changes_between_members_as_percent_of_their_mean_size": 153.6}}}, {"quantity": "the path's highest free energy above the separate reactants at 25 °C, in kJ/mol", "methods_and_checks": ["Each cluster is a free molecule, whose name gives the bond that breaks after a dash, or as atoms 1 and 2 of its SMILES, and one step's rate isn't a film's etch rate. The functionals' values are def2-TZVPD single points by PySCF 2.15.1, in SMD water unless another continuum is named, on B3LYP-D4's structures, which a learned potential proposed, and with B3LYP-D4's vibrations. Any CCSD(T) is Psi4 1.11's DLPNO, with MP2's correction to the basis limit and ωB97M-V's solvation. The separate reactants are the cluster alone, and the etchant with its waters, each at 1 mol/L but for water, which is pure. Every method's barrier is along the path whose top is the lowest found by ωB97M-V, though it may start from a minimum beside that path, and every method's highest free energy is on that same path, which needn't be the lowest by the other methods. These calculations missed their check against measurements. ωB97M-V's barriers are 13 kJ/mol (17%) off on average for molecules in water, and order 49 of 53 clearly different pairs rightly, but its differences are about as far off as the measured ones are large. Against films' etch rates it's 27 kJ/mol (30%) off for Si, Ge and their compounds, and 44 (54%) too low for metals' oxides. It orders only 24 of 35 clear pairs of films rightly, and wrongly makes nitride faster than silica in dilute HF, and Ge slower than Si in H₂O₂.", "The products' complex is the lowest oxidised form that was found, which may lie further steps beyond the last saddle."], "members": [{"member": "SiH₂(SiH₃)–SiH₃", "ωB97M-V": 88.9, "PBE0-D3(BJ)": 61.6, "r²SCAN-D4": 51.8, "LC-ωPBE-D3(BJ)": 98.6, "ωB97M-V in C-PCM": 87.9}, {"member": "SiH₂(GeH₃)–GeH₃", "ωB97M-V": 105.7, "PBE0-D3(BJ)": 72.7, "r²SCAN-D4": 65.2, "LC-ωPBE-D3(BJ)": 116.9, "ωB97M-V in C-PCM": 123.2}, {"member": "GeH₂(SiH₃)–SiH₃", "ωB97M-V": 109.6, "PBE0-D3(BJ)": 81.1, "r²SCAN-D4": 69.4, "LC-ωPBE-D3(BJ)": 124.9, "ωB97M-V in C-PCM": 111.9}, {"member": "GeH₂(GeH₃)–GeH₃", "ωB97M-V": 103.8, "PBE0-D3(BJ)": 69.9, "r²SCAN-D4": 61.6, "LC-ωPBE-D3(BJ)": 118.2, "ωB97M-V in C-PCM": 130.5}], "agreement": {"margin": 4.0, "all methods": {"on_each_member's_sign": {"agree": 4, "disagree": 0}, "on_each_pair's_order": {"agree": 3, "disagree": 2, "too_close_to_tell": 1}}, "PBE0-D3(BJ) against ωB97M-V": {"on_each_member's_sign": {"agree": 4, "disagree": 0}, "on_each_pair's_order": {"agree": 4, "disagree": 0, "too_close_to_tell": 2}, "mean_difference": -30.7, "mean_absolute_difference_as_percent_of_the_mean_size": 30.1, "mean_absolute_difference_in_changes_between_members_as_percent_of_their_mean_size": 38.0}, "r²SCAN-D4 against ωB97M-V": {"on_each_member's_sign": {"agree": 4, "disagree": 0}, "on_each_pair's_order": {"agree": 4, "disagree": 0, "too_close_to_tell": 2}, "mean_difference": -40.0, "mean_absolute_difference_as_percent_of_the_mean_size": 39.2, "mean_absolute_difference_in_changes_between_members_as_percent_of_their_mean_size": 24.4}, "LC-ωPBE-D3(BJ) against ωB97M-V": {"on_each_member's_sign": {"agree": 4, "disagree": 0}, "on_each_pair's_order": {"agree": 4, "disagree": 0, "too_close_to_tell": 2}, "mean_difference": 12.7, "mean_absolute_difference_as_percent_of_the_mean_size": 12.4, "mean_absolute_difference_in_changes_between_members_as_percent_of_their_mean_size": 31.3}, "ωB97M-V in C-PCM against ωB97M-V": {"on_each_member's_sign": {"agree": 4, "disagree": 0}, "on_each_pair's_order": {"agree": 3, "disagree": 1, "too_close_to_tell": 2}, "mean_difference": 11.4, "mean_absolute_difference_as_percent_of_the_mean_size": 11.6, "mean_absolute_difference_in_changes_between_members_as_percent_of_their_mean_size": 153.6}}}, {"quantity": "the free energy of the whole reaction with the neutral reagent, between separate molecules with no explicit water at 25 °C, in kJ/mol", "methods_and_checks": ["Each cluster is a free molecule, whose name gives the bond that breaks after a dash, or as atoms 1 and 2 of its SMILES, and one step's rate isn't a film's etch rate. The functionals' values are def2-TZVPD single points by PySCF 2.15.1, in SMD water unless another continuum is named, on B3LYP-D4's structures, which a learned potential proposed, and with B3LYP-D4's vibrations. Any CCSD(T) is Psi4 1.11's DLPNO, with MP2's correction to the basis limit and ωB97M-V's solvation. The separate reactants are the cluster alone, and the etchant with its waters, each at 1 mol/L but for water, which is pure.", "Against eight measured equilibria, ωB97M-V's net reactions are 28 kJ/mol (109%) too favourable for the four in which HF replaces a borate's OH, and 6 (47%) off on average for the rest."], "members": [{"member": "SiH₂(SiH₃)–SiH₃", "ωB97M-V": -273.4, "PBE0-D3(BJ)": -258.4, "r²SCAN-D4": -264.9, "LC-ωPBE-D3(BJ)": -270.2, "CCSD(T)": -267.9, "ωB97M-V in C-PCM": -270.7}, {"member": "SiH₂(GeH₃)–GeH₃", "ωB97M-V": -256.7, "PBE0-D3(BJ)": -246.1, "r²SCAN-D4": -250.3, "LC-ωPBE-D3(BJ)": -255.4, "CCSD(T)": -249.6, "ωB97M-V in C-PCM": -247.9}, {"member": "GeH₂(SiH₃)–SiH₃", "ωB97M-V": -256.5, "PBE0-D3(BJ)": -245.6, "r²SCAN-D4": -250.1, "LC-ωPBE-D3(BJ)": -254.6, "CCSD(T)": -250.1, "ωB97M-V in C-PCM": -250.8}, {"member": "GeH₂(GeH₃)–GeH₃", "ωB97M-V": -241.0, "PBE0-D3(BJ)": -233.3, "r²SCAN-D4": -236.3, "LC-ωPBE-D3(BJ)": -240.6, "CCSD(T)": -232.7, "ωB97M-V in C-PCM": -228.8}], "agreement": {"margin": 4.0, "all methods": {"on_each_member's_sign": {"agree": 4, "disagree": 0}, "on_each_pair's_order": {"agree": 5, "disagree": 0, "too_close_to_tell": 1}}, "PBE0-D3(BJ) against ωB97M-V": {"on_each_member's_sign": {"agree": 4, "disagree": 0}, "on_each_pair's_order": {"agree": 5, "disagree": 0, "too_close_to_tell": 1}, "mean_difference": 11.0, "mean_absolute_difference_as_percent_of_the_mean_size": 4.3, "mean_absolute_difference_in_changes_between_members_as_percent_of_their_mean_size": 22.8}, "r²SCAN-D4 against ωB97M-V": {"on_each_member's_sign": {"agree": 4, "disagree": 0}, "on_each_pair's_order": {"agree": 5, "disagree": 0, "too_close_to_tell": 1}, "mean_difference": 6.5, "mean_absolute_difference_as_percent_of_the_mean_size": 2.5, "mean_absolute_difference_in_changes_between_members_as_percent_of_their_mean_size": 11.7}, "LC-ωPBE-D3(BJ) against ωB97M-V": {"on_each_member's_sign": {"agree": 4, "disagree": 0}, "on_each_pair's_order": {"agree": 5, "disagree": 0, "too_close_to_tell": 1}, "mean_difference": 1.7, "mean_absolute_difference_as_percent_of_the_mean_size": 0.7, "mean_absolute_difference_in_changes_between_members_as_percent_of_their_mean_size": 9.2}, "CCSD(T) against ωB97M-V": {"on_each_member's_sign": {"agree": 4, "disagree": 0}, "on_each_pair's_order": {"agree": 5, "disagree": 0, "too_close_to_tell": 1}, "mean_difference": 6.83, "mean_absolute_difference_as_percent_of_the_mean_size": 2.7, "mean_absolute_difference_in_changes_between_members_as_percent_of_their_mean_size": 9.3}, "ωB97M-V in C-PCM against ωB97M-V": {"on_each_member's_sign": {"agree": 4, "disagree": 0}, "on_each_pair's_order": {"agree": 5, "disagree": 0, "too_close_to_tell": 1}, "mean_difference": 7.35, "mean_absolute_difference_as_percent_of_the_mean_size": 2.9, "mean_absolute_difference_in_changes_between_members_as_percent_of_their_mean_size": 32.4}}}]}